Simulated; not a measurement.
{"formula": "TiCu2Zn", "space_group": "P4/mmm", "property": "orbital make-up of the electronic states", "method": {"name": "r²SCAN, with Löwdin's projections of the states", "program": "our DFT code", "known_error": "In our tests on 61 crystals, our DFT code and VASP agreed within 0.05 eV on a centre and 1 point on a share nine times in ten, but another choice of orbitals often changes a share by 10 to 60% of itself, and typically moves a centre by 0.1 eV, or by 0.3 for an early metal's d and 0.7 for a metal's p."}, "notes": ["Our DFT code projects the states on free atoms' orbitals, made orthogonal by Löwdin's method, and our own script averages over energy, so counts and shares are approximate.", "A shell's centre is the mean energy of the middle 80% of its filled states, over all its element's atoms, and its marks are the means around their 10% and 90% points. Its count includes its share of the bonds, so a formally empty shell has one too.", "In our tests against measurement (in arXiv:1505.05245 and arXiv:2007.11150), r²SCAN put the d states of Zn and Cd 1.6 to 3.2 eV too high.", "Energies are from the Fermi level, and states are counted down to −12 eV, or −17 for Ti 3d and Zn 3d. A shell may have gaps between its marks, so its centre is a mean and needn't be a level. Weight in a distant band can pull a mark far out, and the centre too.", "Densities of states are of both spins, and are converged to about 5%, except beside narrow peaks and in dips. Those at the Fermi level are averaged over about 0.1 eV, so beside a steep edge they take in its tail.", "The rest of the states lies in shells that aren't named, such as most elements' outer s, or in no orbital, as between the atoms. Most metals' empty p shells aren't projected on, so their neighbours' counts and shares take in part of that weight.", "The remaining notes are on the crystal's structure and ground state.", "r²SCAN can give a metal moments that are too large, or that the real one lacks, and can choose the wrong order."], "structure": {"cell": {"a": 2.818, "c": 6.726}, "sites": [["Ti", "1a", 0, 0, 0], ["Cu", "2h", 0.5, 0.5, 0.2688], ["Zn", "1b", 0, 0, 0.5]], "relaxed_in": "r²SCAN", "starting_structure": "a calculated one from the Open Quantum Materials Database"}, "values": {"filled_shells": {"Ti 3d": {"electrons_per_atom": 3.0, "centre_eV": -1.68, "lower_mark_eV": -4.1, "upper_mark_eV": -0.3}, "Cu 3d": {"electrons_per_atom": 9.7, "centre_eV": -3.38, "lower_mark_eV": -4.3, "upper_mark_eV": -2.5}, "Zn 3d": {"electrons_per_atom": 10.0, "centre_eV": -7.63, "lower_mark_eV": -8.0, "upper_mark_eV": -7.0}}, "states_at_the_fermi_level_per_eV_per_atom": 0.54, "mean_states_per_eV_per_atom_in_ranges_from_the_fermi_level": {"−1.5 to 0 eV": 0.61, "−0.3 to 0 eV": 0.55, "0 to 0.3 eV": 0.53, "0 to 1.5 eV": 0.51}, "shares_at_the_fermi_level_percent": {"Ti 3d": 56, "Cu 3d": 12, "the rest": 32}, "states_at_the_fermi_level_per_eV_per_atom_of_its_element": {"Ti 3d": 1.19, "Cu 3d": 0.12, "Zn 3d": 0.009}}, "ground_state": {"method": "r²SCAN", "program": "our DFT code", "energy_above_hull_meV_per_atom": 75, "magnetic_order": "ferromagnetic"}, "notes_on_the_results": {"notes": ["Within 1.5 eV of the Fermi level the density of states, per eV and atom and averaged over about 0.1 eV, is highest (0.70) at −0.80 eV. It stays above half of that from −1.83 to +1.43 eV, which reaches beyond those 1.5 eV. Within 1.5 eV of the Fermi level it is lowest (0.35) at +1.45 eV.", "The remaining notes are on the crystal's structure and ground state.", "The crystal lies 75 meV per atom above another structure of this formula, one from the Materials Project in space group Fm-3m."]}, "run_times": {"this_property": ["Our DFT code, r²SCAN single point with density of states (4 atoms, 1,014 k-points, 5,290-point k-mesh for the density of states, spin-polarised): 79 s on 4 vCPUs (Intel Xeon).", "Our DFT code, r²SCAN single point with density of states (4 atoms, 2,888 k-points, 5,290-point k-mesh for the density of states, spin-polarised): 42 s on 16 vCPUs (Intel Xeon).", "Together these used 16 vCPU-minutes."]}}